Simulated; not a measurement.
{"formula": "Cs5IBr4", "space_group": "I4/mmm", "property": "electric field gradients and quadrupole couplings", "method": {"name": "r²SCAN+rVV10", "program": "dft", "known_error": "In our tests on 74 crystals, 83 quadrupole couplings of various elements lay typically 10% from the measured ones, and within 25% four times in five, though small ones can be far off."}, "notes": ["The gradients are for atoms at rest. Vzz is the tensor's principal value of largest size. A coupling is the size of eQVzz/h, for the isotope's tabulated quadrupole moment Q (Stone, IAEA, INDC(NDS)-0833, 2021). A site's number counts its element's sites in the structure's order.", "Spin–orbit coupling is left out, which can move the gradients at and beside I. In our tests it moved some heavy elements' by next to nothing, and Bi's in Bi₂Se₃ by over half.", "The remaining notes are on the crystal's structure and ground state.", "The gap of a halide in r²SCAN+rVV10 is typically 25 to 35% too narrow, by our tests.", "With spin–orbit coupling a gap in r²SCAN+rVV10 is usually too narrow, so it needn't be nearer the real one than the gap without."], "values": {"sites": {"Cs1": {"Vzz_1e21_V_per_m2": 2.64, "asymmetry": 0.0, "isotope": "133Cs", "quadrupole_coupling_size_MHz": 0.219, "highest_NQR_line_MHz": 0.047}, "Cs2": {"Vzz_1e21_V_per_m2": -1.21, "asymmetry": 0.0, "isotope": "133Cs", "quadrupole_coupling_size_MHz": 0.1, "highest_NQR_line_MHz": 0.022}, "Cs3": {"Vzz_1e21_V_per_m2": -0.73, "asymmetry": 0.0, "isotope": "133Cs", "quadrupole_coupling_size_MHz": 0.06, "highest_NQR_line_MHz": 0.013}, "I": {"Vzz_1e21_V_per_m2": 2.24, "asymmetry": 0.0, "isotope": "127I", "quadrupole_coupling_size_MHz": 37.2, "highest_NQR_line_MHz": 11.2}, "Br1": {"Vzz_1e21_V_per_m2": -0.184, "asymmetry": 0.0, "Vzz_axis": "along c (towards a neighbouring Cs)", "isotope": "79Br", "quadrupole_coupling_size_MHz": 1.37, "highest_NQR_line_MHz": 0.686}, "Br2": {"Vzz_1e21_V_per_m2": -0.71, "asymmetry": 0.0, "Vzz_axis": "along c (towards a neighbouring Cs)", "isotope": "79Br", "quadrupole_coupling_size_MHz": 5.33, "highest_NQR_line_MHz": 2.67}}}, "structure": {"cell": {"a": 5.186, "c": 36.552}, "sites": [["Cs", "2a", 0, 0, 0], ["Cs", "4e", 0, 0, 0.2], ["Cs", "4e", 0, 0, 0.3965], ["I", "2b", 0, 0, 0.5], ["Br", "4e", 0, 0, 0.1009], ["Br", "4e", 0, 0, 0.2985]], "relaxed_in": "r²SCAN+rVV10", "starting_structure": "a calculated one from the Alexandria database"}, "ground_state": {"method": "r²SCAN+rVV10", "program": "dft", "energy_above_hull_meV_per_atom": 51, "magnetic_order": "none"}, "notes_on_the_results": {"notes": ["By Löwdin's projections, Br1's p orbital along the axis of Vzz holds 1.82 electrons, and the two across it 1.82 each on average; Br2's p orbital along the axis of Vzz holds 1.82 electrons, and the two across it 1.82 each on average. These counts move charge from anions to cations, so they compare only between sites with like neighbours, and to about 0.03 electron. In our tests an imbalance of under 0.2 electron followed the gradient poorly."]}, "run_times": {"this_property": ["r²SCAN+rVV10 single point with electric field gradients (10 atoms, 81 k-points): 32 s on 4 vCPUs (Intel Xeon).", "r²SCAN+rVV10 single point (10 atoms, 81 k-points): 36 s on 4 vCPUs (Intel Xeon).", "Together these used 4.5 vCPU-minutes."]}}